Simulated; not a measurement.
{"formula": "Sr2Ru7O18", "space_group": "P-1", "property": "effective masses", "method": {"name": "HSE06 without spin–orbit coupling or phonons, as the bare bands' conductivity masses, averaged over each edge's carriers at 300 K", "program": "dft", "known_error": "We have no test on magnets or on bands so narrow, and in our tests on 15 crystals without moments and with gaps over 1 eV, HSE06's electron masses were typically 10% from the measured ones, while holes' are less sure."}, "notes": ["The remaining notes are on the crystal's structure and ground state.", "r²SCAN can choose the wrong magnetic order, or give one to a crystal that really has none."], "caution": "Some of these results are doubtful; see the notes after them.", "values": {"electron_mass_mₑ": 4.5, "electron_mass_in_the_lightest_direction_mₑ": 3.5, "electron_mass_in_the_heaviest_direction_mₑ": 6.5, "electron_density_of_states_mass_mₑ": 5.3, "effective_density_of_conduction_states_at_300_K_per_cm3": 3.1e+20, "hole_mass_mₑ": 7.6, "hole_mass_in_the_lightest_direction_mₑ": 3.5, "hole_mass_in_the_heaviest_direction_mₑ": 22, "hole_density_of_states_mass_mₑ": 8.6, "effective_density_of_valence_states_at_300_K_per_cm3": 6.4e+20}, "structure": {"cell": {"a": 6.665, "b": 7.048, "c": 7.538, "alpha": 92.39, "beta": 95.24, "gamma": 115.94}, "sites": [["Sr", "2i", 0.3148, 0.6826, 0.1046], ["Ru", "1a", 0, 0, 0], ["Ru", "2i", 0.1702, 0.3813, 0.6955], ["Ru", "2i", 0.2056, 0.8781, 0.6891], ["Ru", "2i", 0.387, 0.2803, 0.3831], ["O", "2i", 0.0637, 0.2723, 0.916], ["O", "2i", 0.0911, 0.7616, 0.4537], ["O", "2i", 0.0917, 0.1295, 0.2508], ["O", "2i", 0.1043, 0.6058, 0.7832], ["O", "2i", 0.2831, 0.1682, 0.6099], ["O", "2i", 0.287, 0.0111, 0.9305], ["O", "2i", 0.32, 0.5159, 0.4769], ["O", "2i", 0.4835, 0.5509, 0.8109], ["O", "2i", 0.4969, 0.0838, 0.3238]], "relaxed_in": "r²SCAN", "starting_structure": "a guess, made by putting other elements into another crystal's structure, and relaxing or resizing it with learned potentials"}, "ground_state": {"method": "r²SCAN", "program": "dft", "energy_above_hull_meV_per_atom": 15, "magnetic_order": "antiferromagnetic", "kind_of_order_is_decided_in_this_method": false}, "notes_on_the_results": {"notes": ["Electrons at 300 K, from the DFT code's levels in HSE06, without spin–orbit coupling, which isn't set up here for magnets. The sums are on a k-mesh of 640 points, calculated only where there are carriers. HSE06's levels were found at 527 distinct points, and give a gap of 1.09 eV.", "Over all their valleys, the conductivity mass is 3.48 mₑ at 24° from [111], 4.40 at 14° from a and 6.50 at 21° from [01−1], with a harmonic mean of 4.49. The density-of-states mass is 5.30 mₑ, and so the complexity factor is 1.3, which is that mass over the conductivity mass's harmonic mean in all three directions, both unrounded, to the power 3/2. Somewhere among the calculated states within 0.1 eV of the edge, the band meets the next of its spin. At the centre of the edge's valley, the two are 0.17 eV apart.", "HSE06 can misplace one valley, or one part of a long or heavy one, against another by 0.1 eV. The assured values, the least that such an error leaves, are 4.23 mₑ for the density-of-states mass and 1.3 for the complexity factor, with no valley beyond 0.2 eV moved towards the edge. They also allow for a tilt of the band by up to 0.1 eV between the edge and states far from it. Within such an error, in any valley, the conductivity mass is about 3.22 to 4.49 mₑ as the harmonic mean, 2.44 to 3.48 in the lightest direction and 4.38 to 6.50 in the heaviest.", "The magnetic cell is twice as large as the crystal's primitive cell. That folds the bands, so the next band can be the same one, brought from another wavevector.", "In these bands the largest site moment is 1.47 μB, against r²SCAN's 1.25 μB. The masses are averaged over any magnetic domains, with the moments held in their order, which a real crystal may have lost at 300 K.", "Holes at 300 K, from the DFT code's levels in HSE06, without spin–orbit coupling, which isn't set up here for magnets. The sums are on a k-mesh of 640 points, calculated only where there are carriers. HSE06's levels were found at 531 distinct points, and give a gap of 1.09 eV.", "Over all their valleys, the conductivity mass is 3.46 mₑ along [011], 17.3 at 12° from [01−1] and 21.7 at 12° from the normal to the bc plane, with a harmonic mean of 7.64. The density-of-states mass is 8.63 mₑ, and so the complexity factor is 1.2, which is that mass over the conductivity mass's harmonic mean in all three directions, both unrounded, to the power 3/2. Somewhere among the calculated states within 0.1 eV of the edge, the band meets the next of its spin. At the centre of the edge's valley, the two are 0.13 eV apart.", "HSE06 can misplace one valley, or one part of a long or heavy one, against another by 0.1 eV. The assured values, the least that such an error leaves, are 6.92 mₑ for the density-of-states mass and 1.2 for the complexity factor, with no valley beyond 0.2 eV moved towards the edge. They also allow for a tilt of the band by up to 0.1 eV between the edge and states far from it. Within such an error, in any valley, the conductivity mass is about 5.00 to 7.64 mₑ as the harmonic mean, 2.55 to 3.46 in the lightest direction and 10.8 to 21.7 in the heaviest.", "In these bands the largest site moment is 1.47 μB, against r²SCAN's 1.25 μB. The masses are averaged over any magnetic domains, with the moments held in their order, which a real crystal may have lost at 300 K. Among opposed moments, carriers in the magnetic shell's own bands disturb the spins as they move, which these bands leave out. That can make them several times heavier, above all with spin ½.", "HSE06 can hold up moments and open a false gap in a compound of a 4d or 5d metal that is really a metal, as many ruthenates and molybdates are.", "Real carriers in bands so narrow often hop as small polarons, which are left out.", "The remaining notes are on the crystal's structure and ground state.", "The magnetic order is undecided, since the lowest states are too close to rank with confidence.", "Against the structure on which the magnetic orders were first compared, the lowest one's relaxation strains the crystal by up to 1.9% and shifts atoms by up to 0.10 Å.", "Without a U, the gap in r²SCAN of a compound with moments on an open d shell can be several times too narrow.", "The ground state leaves out spin–orbit coupling, which is strong on Ru, and can change or remove the moments, and with them the order and any gap."]}, "run_times": {"this_property": ["HSE06 single point with band energies, 136 runs (54 atoms, 12 k-points, spin-polarised): from 83 s (bands at 1 k-point) to 2.8 min (bands at 8 k-points) on 32 vCPUs (AMD EPYC), summing to 5.1 h."]}}